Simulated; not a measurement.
{"formula": "KZn2(BO3)Cl2", "space_group": "R32", "property": "lattice thermal conductivity", "of": {"temperature_K": 600}, "method": {"name": "the phonons' Boltzmann equation with three-phonon, four-phonon and isotope scattering, and wave-like tunnelling between branches, on forces from r²SCAN", "program": "The DFT code, phono3py 4.13 and FourPhonon 1.3, with our own scripts for the force constants", "known_error": "In our tests near 300 K, some in PBEsol, crystals that were too anharmonic for this method or had imaginary modes came out at 0.3 to 4 times the measured value."}, "notes": ["The crystal is taken as perfectly ordered, and any mixing of its elements on one kind of site, as in a solid solution, would usually lower the conductivity, and greatly if their masses differ widely.", "Wavevectors q are in the reciprocal axes of the conventional cell.", "The remaining notes are on the crystal's structure and ground state.", "The gap in r²SCAN is typically 20 to 30% too narrow, by our tests."], "caution": "Some of these results are doubtful; see the notes after them.", "values": {"conductivity_W_per_m_K": null}, "structure": {"cell": {"a": 4.948, "c": 26.383}, "sites": [["K", "3a", 0, 0, 0], ["Zn", "6c", 0, 0, 0.1944], ["B", "3b", 0, 0, 0.5], ["O", "9e", 0.2774, 0, 0.5], ["Cl", "6c", 0, 0, 0.2798]], "relaxed_in": "r²SCAN", "starting_structure": "a calculated one from the Materials Project"}, "ground_state": {"method": "r²SCAN", "program": "dft", "energy_above_hull_meV_per_atom": 0, "magnetic_order": "none"}, "notes_on_the_results": {"notes": ["The conductivity isn't settled, since the calculation gives its phonons a mean width of 13.3% of their frequencies, which is too wide for the method, whose limit is 8%. That width may be the method's error, since the crystal has stiff bonds, with phonons up to 1340 cm⁻¹, and where such bonds swing, as in a molecular ion, this method can overstate four-phonon scattering. Without four-phonon scattering, whose calculated rates are unsure once they are so high, the mean width would be 5.1%. The fitted force constants give no imaginary phonon.", "The solution itself came to 0.66 W/(m K), as a mean over directions. That and the figures below may be far off, and count as no values. In our tests, crystals that were too anharmonic mostly came out at 0.4 to 0.9 times their measured conductivities, but CuI at 4 times. The force constants were fitted to the forces in 158 randomly displaced supercells, with Born charges found by perturbation theory with r²SCAN.", "By direction, the solution came to 0.77 W/(m K) in the plane of a and b, and 0.45 along c.", "The heat capacity is 1.81 MJ/(m³ K). In displacements as large as classical thermal motion's, the cubic forces are 25% of the harmonic ones. The strongest bonds set that figure, which says little of a loosely held atom. Over all the modes, most of which carry little heat, the phonons' widths are on average 13.3% of their frequencies, and would be 5.1% without four-phonon scattering. Four-phonon collisions make 54% of the scattering of those that carry the heat.", "Half of the heat is carried by phonons below 54 cm⁻¹, and nine tenths below 181, in a spectrum that reaches 1340 and whose widest gap runs from 978 to 1266. Half is carried by free paths of over 1.9 nm, in modes that hold 2.7% of the heat capacity. Half is carried by phonons that are faster than 1.7 km/s, and half by those that live longer than 0.94 ps. These medians follow whichever modes still carry the heat, so more scattering can raise them.", "By frequency, in steps of 50 cm⁻¹ from zero, the shares of the heat are 46, 35, 5, 6, 2, 1 and 0%, with 5% above 350. By branch, counted from the lowest at each wavevector, the first 6 carry 19, 17, 16, 13, 12 and 3%, and the other 21 together 19%.", "These are the 8 modes with the largest shares of the heat on this mesh of 1,089 wavevectors, each with its number of equivalent wavevectors, its frequency, speed and lifetime, and their joint share: branch 2 at q = (1/11, 0, 1/3), ×6, 21 cm⁻¹, 2.5 km/s, 8.9 ps, 3.3%; branch 3 at q = (0, 0, 1/3), ×2, 14 cm⁻¹, 3.3 km/s, 17 ps, 2.5%; branch 1 at q = (1/11, 0, 0), ×6, 11 cm⁻¹, 1.6 km/s, 9.9 ps, 2.1%; branch 2 at q = (1/11, 0, 0), ×6, 22 cm⁻¹, 2.5 km/s, 3.7 ps, 1.8%; branch 2 at q = (1/11, 0, 2/3), ×6, 24 cm⁻¹, 2.0 km/s, 8.8 ps, 1.6%; branch 1 at q = (1/11, 0, 1/3), ×6, 14 cm⁻¹, 1.6 km/s, 10.0 ps, 1.6%; branch 1 at q = (0, 0, 1/3), ×2, 6 cm⁻¹, 1.9 km/s, 28 ps, 1.4%; branch 1 at q = (0, 1/11, 1/3), ×6, 16 cm⁻¹, 1.8 km/s, 6.3 ps, 1.2%. The modes nearest Γ also stand for the longer waves that the mesh misses, so their shares, and those of the lowest frequencies, depend on the mesh. The four-phonon rates are sampled at random, so the lifetime and share of a mode that is scattered mostly that way can be far off.", "It would be 70% higher without four-phonon scattering, the same with one isotope of each element, and the same by relaxation times, which treat every collision as resisting the flow. Tunnelling between modes gives 50% of it, or 0.33 W/(m K), which is left out of the shares of the heat above. Our own correction for the longest sound waves, which phono3py's mesh samples poorly, gives 3% of the conductivity. In grains of 100 nm, whose walls scatter every phonon, it is 0.65 W/(m K), or 98% as much. That includes 0.33 W/(m K) of tunnelling, which was calculated again with the walls' scattering added to the modes' widths. Of the heat in those grains, tunnelling aside, half is carried below 55 cm⁻¹ and nine tenths below 186, and the lowest three branches carry 50%. With tunnelling, the conductivity within such a grain is 0.76 W/(m K) along a, 0.76 along b and 0.43 along c. Tunnelling isn't calculated again for the mean values without four-phonon scattering and with one isotope of each element, but is held at 0.33 W/(m K).", "By the fitted force constants, the lowest optical mode at Γ is 43 cm⁻¹, moving the atoms mostly perpendicular to c, with 35% of its kinetic energy on Cl, 27% on K, 21% on Zn and 15% on O; and the lowest mode of the waves that double the cell, at q = (0, 0, 3/2), is 23 cm⁻¹, moving the atoms mostly perpendicular to c, with 55% of its kinetic energy on Zn and 26% on O. Under 40 cm⁻¹ the fit can be off by tens of cm⁻¹, and can hide a weak instability. A mode can be low because its atoms are heavy, so these shares needn't show which atom is held most loosely.", "At 600 K its phonons are strongly damped. Heat then also shifts their frequencies, which is left out, and can change the value by a third or more. The widths and the four-phonon share may be too high, and the conductivity too low, since the crystal has stiff bonds, with phonons up to 1340 cm⁻¹, and where such bonds swing, as in a molecular ion, this method can overstate four-phonon scattering.", "A separate calculation of its harmonic spectrum, by frozen waves, found no imaginary mode at its own wavevectors."]}, "run_times": {"this_property": ["Drawing of randomly displaced supercells: 1 s on 4 vCPUs (AMD EPYC).", "r²SCAN single point, 148 runs: from 9 s (27 atoms, 6 k-points) to 35 s (45 atoms, 6 k-points) on 4 vCPUs (AMD EPYC), summing to 43 min.", "r²SCAN single point, 14 runs (45 atoms): from 7 s to 12 s (both of those: 2×2×2 k-mesh) on 16 vCPUs (AMD EPYC), summing to 2.3 min.", "r²SCAN DFPT permittivity and Born charges with their ground state (9 atoms, 50 k-points, further k-points of its own for the field's response): 7 s on 16 vCPUs (AMD EPYC).", "phono3py and FourPhonon, phonon Boltzmann transport with three-phonon scattering and randomly sampled four-phonon processes, after a fit of force constants to given forces (9 atoms, 1,089 three-phonon q-points): 3.2 min on 16 vCPUs (AMD EPYC).", "Together these used 4.4 vCPU-hours."]}}